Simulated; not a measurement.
{"formula": "Na6FeCl8", "space_group": "Fm-3m", "property": "magnetic ground state among collinear orders", "method": {"name": "r²SCAN+U (U = 2.5 eV on Fe)", "program": "dft", "known_error": "On oxides and halides with a U in our tests, it told rightly whether a magnet has a net moment or is an antiferromagnet in 158 of 184, missed measured ordered moments by 0.3 μB on average, and gave an order to 10 of 11 that really have none. Its competing phases and elements may have used any of our builds. Put on one zero, their energies agreed within 0.13 meV per atom in nine of ten, but about one magnetic run in fifty ended in another state."}, "notes": ["The moments are spins alone, and a site's is that within a sphere whose radius is about 0.4 of its atom's shortest bond.", "In our tests on five chlorides and bromides, the gap in r²SCAN with a U was up to 1.5 eV too narrow."], "caution": "Some of these results are doubtful; see the notes after them.", "structure": {"cell": {"a": 11.142}, "sites": [["Na", "24d", 0, 0.25, 0.25], ["Fe", "4a", 0, 0, 0], ["Cl", "8c", 0.25, 0.25, 0.25], ["Cl", "24e", 0.2266, 0, 0]], "relaxed_in": "r²SCAN+U (U = 2.5 eV on Fe)", "starting_structure": "a calculated one from the Materials Project"}, "values": {"magnetic_order": "antiferromagnetic", "kind_of_order_is_decided_in_this_method": false, "net_moment_μB_per_formula_unit": 0.0, "site_moments_μB": {"Fe": [3.64, -3.64]}, "list_of_orders": [{"order": "the ground state's order (spins opposed in 2/3 of the Fe–Fe pairs at 7.88 Å)", "energy_meV_per_magnetic_atom": -0.4}, {"order": "spins opposed in half of the Fe–Fe pairs at 7.88 Å", "energy_meV_per_magnetic_atom": -0.3}, {"order": "parallel spins", "energy_meV_per_magnetic_atom": 0}, {"order": "no moments", "energy_meV_per_magnetic_atom": 2204}]}, "ground_state": {"method": "r²SCAN+U", "program": "dft", "energy_above_hull_meV_per_atom": 0}, "notes_on_the_results": {"notes": ["By their coarse meshes of k-points, the list's energies can be several meV off.", "The magnetic order is undecided, since the lowest states are too close to rank with confidence. One of them has a net moment of 4.0 μB per formula unit, and the values are for another. Spins are opposed in all of the Fe–Fe pairs at 7.86 Å and in 3/5 at 7.88 Å. The spins form alternating (001) layers, 5.6 Å apart. In the usual cubic axes of the undistorted crystal, they are (100) layers. With its spins parallel, the net moment is 4.00 μB per formula unit, which counts the spin outside the spheres too. The spins lie 7.9 Å or more apart and hardly couple, so they would be paramagnetic at all but the lowest temperatures.", "This is the lowest state found from five collinear starts. The list's distances and energies, per Fe, are from rougher runs with fewer k-points, on the structure relaxed from parallel spins. With the full k-points, and relaxed only where that promised a gain, this state lies 0.4 meV per Fe below parallel spins. Relaxing this order promised next to no gain, so its structure is the one to which the parallel start relaxed. The gap depends on the order: in r²SCAN+U and on the same k-points, another state, with a net moment of 4.0 μB per formula unit, has a gap that is 0.07 eV narrower.", "The electrons with a U may settle in several states, and this is the lowest that a search found in this cell. The orbitals with a U have less symmetry than the starting structure, and the atoms were free to follow. A run that starts from free atoms' orbitals, with high parallel spins, ends instead in a metal. That lies 79 meV per atom above the lowest state that a search of the orbitals finds, with both on a starting guess that a learned potential had relaxed and DFT hadn't."]}}